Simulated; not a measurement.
{"formula": "Cs2BO2(OH)", "space_group": "Pnma", "property": "refractive index and optical absorption", "method": {"name": "r²SCAN by independent particles, moved to HSE06's gap, without excitons, local fields, phonons or spin–orbit coupling", "program": "dft", "known_error": "In our tests on 54 crystals with direct gaps over 1.2 eV, it missed the refractive index measured below the gap by 3% on average, while Abbe numbers were about a quarter too high, and absorption near the edge was often only half the measured."}, "notes": ["The remaining notes are on the crystal's structure and ground state.", "The gap in r²SCAN is typically 20 to 30% too narrow, by our tests."], "structure": {"cell": {"a": 9.633, "b": 4.716, "c": 11.539}, "sites": [["Cs", "4c", 0.0707, 0.25, 0.1173], ["Cs", "4c", 0.1648, 0.25, 0.441], ["H", "4c", 0.4418, 0.25, 0.769], ["B", "4c", 0.1556, 0.25, 0.7575], ["O", "4c", 0.0295, 0.25, 0.6859], ["O", "4c", 0.1405, 0.25, 0.874], ["O", "4c", 0.2762, 0.25, 0.6972]], "relaxed_in": "r²SCAN", "starting_structure": "a guess, made by putting other elements into another crystal's structure, and relaxing or resizing it with learned potentials"}, "values": {"refractive_index_at_long_wavelengths": 1.62, "electronic_permittivity": 2.62, "refractive_index_at_589_nm": 1.64, "refractive_index_at_589_nm_by_polarisation": {"along a": 1.64, "along b": 1.61, "along c": 1.65}, "birefringence_at_long_wavelengths": 0.037, "birefringence_at_589_nm": 0.039, "abbe_number": 55, "onset_of_direct_absorption_at_1_per_μm_eV": 5.57, "onset_above_band_gap_eV": 0.84, "onset_of_direct_absorption_at_10_per_μm_eV": 6.58, "direct_absorption_at_589_nm_per_μm": 0, "efficiency_of_an_ideal_solar_cell_0.5_μm_thick_by_direct_absorption_percent": 0.0}, "ground_state": {"method": "r²SCAN", "program": "dft", "energy_above_hull_meV_per_atom": 0, "magnetic_order": "none"}, "notes_on_the_results": {"notes": ["Every transition is moved up by 1.00 eV, which makes the least direct gap 4.74 eV, as in HSE06. That is also its band gap.", "The transition across r²SCAN's least direct gap, at Γ, is forbidden or nearly so: its Kane energy 2|p|²/m is under 0.01 eV. The first transition at that point whose mean Kane energy is 1 eV or more lies 2.44 eV higher.", "Direct absorption that is under 1 per μm, but can still matter in a thick piece, begins at the least direct gap of 4.74 eV.", "Some polarisation reaches 1 per μm at 5.50 eV, and at 5.94 eV all of them do, a spread of 0.44 eV. By axis, it is first reached at 5.50 eV along a, 5.73 eV along b and 5.94 eV along c.", "Up to 12 eV, the mean ε₂, smoothed by 0.1 eV, has peaks of 2.2 at 9.9 eV and 1.9 at 11.1 eV.", "The onsets share the error of HSE06's gap. In our tests on crystals other than halides to which it gave 4 to 6 eV, HSE06 missed 14 measured band gaps by 0.4 eV on average, nearly always too narrow, and 28 edges of absorption by as much, either way."]}, "run_times": {"this_property": ["HSE06 single point with band energies (28 atoms, 12 k-points, bands at 4 k-points): 26 s on 16 vCPUs (AMD EPYC).", "r²SCAN single point with independent-particle optics (28 atoms, 36 k-points, 18-point k-mesh for the optics, 183 bands, k·p interpolation between the k-points): 2.8 min on 4 vCPUs (Intel Xeon).", "r²SCAN single point with independent-particle optics (28 atoms, 36 k-points, 1 k-point for the optics, 55 empty bands): 52 s on 4 vCPUs (Intel Xeon).", "Together these used 22 vCPU-minutes."]}}